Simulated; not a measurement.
{"formula": "Ge2OF5", "space_group": "C2/m", "property": "large polarons", "method": {"name": "r²SCAN, by Fröhlich's model and Feynman's solution of it, from the band masses, the Born charges and the vibrations at Γ", "program": "dft", "known_error": "In our tests on six simple semiconductors and halides, the electrons' coupling lay within 20% of the value that follows from measurements in five (listed by Devreese, arXiv:cond-mat/0004497) and was half of it in CuCl (whose measured phonon we took from memory), and holes, edges of d or f bands and compounds of Pb, Bi or Po weren't tested."}, "notes": ["Masses are in electron masses, at the polar phonons' energy from each band edge, and α is the Fröhlich coupling. The model leaves out short-range forces, which can trap a carrier whatever its α.", "Here k is in the reciprocal vectors of the cell that is given.", "The remaining notes are on the crystal's structure and ground state.", "The gap of a halide in r²SCAN is typically 25 to 35% too narrow, by our tests."], "caution": "Some of these results are doubtful; see the notes after them.", "structure": {"cell": {"a": 8.509, "b": 6.208, "c": 7.698, "beta": 116.32}, "sites": [["Ge", "2a", 0, 0, 0], ["Ge", "2c", 0, 0, 0.5], ["Ge", "4i", 0.4726, 0, 0.1728], ["O", "4g", 0, 0.3064, 0], ["F", "4i", 0.1076, 0, 0.2548], ["F", "4i", 0.2173, 0, 0.9933], ["F", "4i", 0.3032, 0, 0.6531], ["F", "8j", 0.0838, 0.2977, 0.7024]], "relaxed_in": "r²SCAN", "starting_structure": "a guess, made by putting other elements into another crystal's structure, and relaxing or resizing it with learned potentials"}, "values": {"electron_frohlich_coupling": 4.57, "electron_polaron_binding_meV": 217, "electron_polaron_mass_m_e": 1.9, "hole_frohlich_coupling": 10.8, "hole_polaron_binding_meV": null, "hole_polaron_mass_m_e": null, "mean_longitudinal_polar_phonon_meV": 44}, "ground_state": {"method": "r²SCAN", "program": "dft", "energy_above_hull_meV_per_atom": 0, "magnetic_order": "none"}, "notes_on_the_results": {"notes": ["ε∞ is 2.83 and ε₀ is 37.8, and 1/ε∞ − 1/ε₀, as a mean over directions, is 0.326. The longitudinal polar modes that screen most lie between 17 and 91 meV. One mean stands for them only roughly.", "Electrons, at the zone-boundary point k = (0, 0, 0.5): the conductivity mass is 0.57, and α uses ⟨√m⟩² = 0.58. Summed over the polar modes, α is 4.57, and with a mean phonon of 44 meV the length √(ħ/2mω) is 12.2 Å. The polaron is bound by 217 meV, and its mass is 1.9.", "Holes, at a point near k = (0.04, 0.57, −0.49): the conductivity mass is 2.3, and α uses ⟨√m⟩² = 3.2. Summed over the polar modes, α is 10.80, and with a mean phonon of 44 meV the length √(ħ/2mω) is 5.2 Å. The polaron is bound by 676 meV, and its mass is 1600. With the band's anisotropy, the coupling is taken to add to the polaron's mass as α = 14.62 would in a round band. By direction and band, the masses run from about 1.0 to 11 or more, so one mass stands for them only roughly. The polaron's binding and mass count as no value, since so strongly coupled a carrier may well trap itself and hop, which a large polaron's model doesn't describe."]}, "run_times": {"this_property": ["r²SCAN DFPT Γ-point phonons, permittivity and Born charges with their ground state (16 atoms, 63 k-points, further k-points of its own for the field's response): 16 s on 16 vCPUs (AMD EPYC).", "r²SCAN single point with band energies, 2 runs (16 atoms, 63 k-points): 8 s (bands at 105 k-points) and 15 s (bands at 393 k-points) on 16 vCPUs.", "r²SCAN single point with band energies (16 atoms, 63 k-points, bands at 1 k-point): 19 s on 4 vCPUs (Intel Xeon).", "Together these used 12 vCPU-minutes."]}}